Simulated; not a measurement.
{"formula": "Pd3Ag4Au4", "space_group": "Immm", "property": "Bader charges", "method": {"name": "r²SCAN, with Bader's analysis of the density", "program": "our DFT code", "known_error": "In our tests on over 100 crystals, our DFT code's and VASP's mean charges of an element differed by 0.01 e in the median, and by about 0.3 e at most, in perchlorates, where our DFT code's match a calculation with all the electrons."}, "notes": ["Sites are numbered by element in the order of the structure's list, and are given only where an element's atoms differ by 0.05 e or more.", "A Bader charge is not an oxidation state: in a salt it's usually smaller, and in an alloy it also counts how the atoms share the space.", "Our own script averages the atoms' charges, and gives any maximum of the density on a bond between two like atoms of a non-metal or metalloid to those atoms.", "Electrons between the atoms, as in an electride, count as an atom's unless the density has a maximum there.", "The values leave out spin–orbit coupling."], "structure": {"cell": {"a": 2.863, "b": 4.044, "c": 31.582}, "sites": [["Pd", "2a", 0, 0, 0], ["Pd", "4i", 0, 0, 0.3642], ["Ag", "4i", 0, 0, 0.0908], ["Ag", "4i", 0, 0, 0.2735], ["Au", "4i", 0, 0, 0.1804], ["Au", "4i", 0, 0, 0.455]], "relaxed_in": "r²SCAN", "starting_structure": "a calculated one from the Alexandria database"}, "values": {"mean_charges_e": {"Pd": -0.02, "Ag": 0.19, "Au": -0.18}, "charges_of_unlike_sites_e": {"Pd1": 0.03, "Pd2": -0.05, "Au1": -0.21, "Au2": -0.15}, "mean_basin_volumes_Å3": {"Pd": 15.9, "Ag": 15.6, "Au": 18.2}}, "ground_state": {"method": "r²SCAN", "program": "our DFT code", "energy_above_hull_meV_per_atom": 12, "magnetic_order": "none"}, "run_times": {"this_property": ["Our DFT code, r²SCAN single point with Bader charges (11 atoms, 480 k-points): 50 s on 4 vCPUs (AMD EPYC)."]}}